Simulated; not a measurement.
{"formula": "NdVO4", "space_group": "I4_1/amd", "property": "infrared spectrum", "method": {"name": "r²SCAN, from the harmonic vibrations at Γ and the Born charges", "program": "our DFT code", "known_error": "In our tests of r²SCAN on 200 measured infrared and Raman lines of 41 crystals, half of the frequencies were within 1.6% and nine in ten within 7%, soft ones worst, but no intensity was compared with a measurement; none of those tests used our PAW files with 4f in the core."}, "notes": ["By symmetry, the optical modes are 2A1g + 4B1g + B2g + 5Eg, seen in Raman spectra alone; 3A2u + 4Eu, seen in infrared spectra alone; and A1u + A2g + B1u + 2B2u, seen in neither.", "Only a few kinds of bond are examined in naming a mode's motion, so it may also stretch others.", "The lines are at their harmonic, transverse frequencies. Stability away from Γ wasn't calculated. Intensities are areas, averaged over directions and for a mole of the formula as it's written. A relative one has the largest as 100, and is null where symmetry forbids the line. Brackets give the direction of the field that is absorbed. Only the main shares of the kinetic energy are given.", "The remaining notes are on the crystal's structure and ground state.", "Nd is calculated as trivalent, with its 4f electrons held in the core, so their moment and levels are left out. Its PAW file is pslibrary's, regenerated with an added f projector that was set by agreement with VASP.", "The gap in r²SCAN is usually too narrow, but the 4f levels that are left out, above all Pr's and Tb's, can really lie inside a wide gap, and make the real one narrower still."], "structure": {"origin_choice": 2, "cell": {"a": 7.362, "c": 6.437}, "sites": [["Nd", "4a", 0, 0.75, 0.125], ["V", "4b", 0, 0.25, 0.375], ["O", "16h", 0, 0.0707, 0.2062]], "relaxed_in": "r²SCAN", "starting_structure": "a measured one from the Crystallography Open Database"}, "values": {"infrared_active_lines": 7, "strongest_line_cm-1": 787, "its_intensity_km_per_mol": 2786, "total_intensity_km_per_mol": 5737, "highest_polar_longitudinal_frequency_cm-1": 955, "lines": [{"frequency_cm-1": 85, "symmetry": "B1u", "relative_intensity": null, "raman_active": false, "kinetic_energy": "O 100%", "motion": "turns VO₄ groups"}, {"frequency_cm-1": 116, "symmetry": "Eg", "relative_intensity": null, "raman_active": true, "kinetic_energy": "Nd 56%, V 22%, O 22%"}, {"frequency_cm-1": 129, "symmetry": "B1g", "relative_intensity": null, "raman_active": true, "kinetic_energy": "Nd 86%"}, {"frequency_cm-1": 157, "symmetry": "Eg", "relative_intensity": null, "raman_active": true, "kinetic_energy": "O 56%, Nd 35%"}, {"frequency_cm-1": 163, "symmetry": "A2g", "relative_intensity": null, "raman_active": false, "kinetic_energy": "O 100%", "motion": "turns VO₄ groups"}, {"frequency_cm-1": 169, "symmetry": "Eu (⊥ c)", "relative_intensity": 13, "raman_active": false, "kinetic_energy": "O 38%, Nd 36%, V 26%"}, {"frequency_cm-1": 227, "symmetry": "A2u (∥ c)", "relative_intensity": 23, "raman_active": false, "kinetic_energy": "O 45%, Nd 43%", "motion": "stretches Nd–O"}, {"frequency_cm-1": 244, "symmetry": "Eg", "relative_intensity": null, "raman_active": true, "kinetic_energy": "O 65%, V 27%", "motion": "stretches Nd–O"}, {"frequency_cm-1": 246, "symmetry": "B1g", "relative_intensity": null, "raman_active": true, "kinetic_energy": "O 51%, V 36%", "motion": "shifts VO₄ groups"}, {"frequency_cm-1": 267, "symmetry": "B2g", "relative_intensity": null, "raman_active": true, "kinetic_energy": "O 100%", "motion": "bends VO₄ groups"}, {"frequency_cm-1": 268, "symmetry": "Eu (⊥ c)", "relative_intensity": 6, "raman_active": false, "kinetic_energy": "O 91%", "motion": "turns VO₄ groups"}, {"frequency_cm-1": 307, "symmetry": "Eu (⊥ c)", "relative_intensity": 0, "raman_active": false, "kinetic_energy": "O 79%, V 21%", "motion": "bends VO₄ groups"}, {"frequency_cm-1": 337, "symmetry": "A1u", "relative_intensity": null, "raman_active": false, "kinetic_energy": "O 100%", "motion": "bends VO₄ groups"}, {"frequency_cm-1": 381, "symmetry": "Eg", "relative_intensity": null, "raman_active": true, "kinetic_energy": "O 89%", "motion": "bends VO₄ groups"}, {"frequency_cm-1": 388, "symmetry": "A1g", "relative_intensity": null, "raman_active": true, "kinetic_energy": "O 100%", "motion": "bends VO₄ groups"}, {"frequency_cm-1": 450, "symmetry": "A2u (∥ c)", "relative_intensity": 2, "raman_active": false, "kinetic_energy": "O 69%, V 30%", "motion": "bends VO₄ groups"}, {"frequency_cm-1": 455, "symmetry": "B2u", "relative_intensity": null, "raman_active": false, "kinetic_energy": "O 100%", "motion": "bends VO₄ groups"}, {"frequency_cm-1": 478, "symmetry": "B1g", "relative_intensity": null, "raman_active": true, "kinetic_energy": "O 78%, V 22%", "motion": "bends VO₄ groups"}, {"frequency_cm-1": 787, "symmetry": "Eu (⊥ c)", "relative_intensity": 100, "raman_active": false, "kinetic_energy": "O 67%, V 33%", "motion": "stretches V–O antisymmetrically"}, {"frequency_cm-1": 812, "symmetry": "A2u (∥ c)", "relative_intensity": 62, "raman_active": false, "kinetic_energy": "O 61%, V 38%", "motion": "stretches V–O antisymmetrically"}, {"frequency_cm-1": 817, "symmetry": "B1g", "relative_intensity": null, "raman_active": true, "kinetic_energy": "O 66%, V 34%", "motion": "stretches V–O antisymmetrically"}, {"frequency_cm-1": 826, "symmetry": "Eg", "relative_intensity": null, "raman_active": true, "kinetic_energy": "O 68%, V 31%", "motion": "stretches V–O antisymmetrically"}, {"frequency_cm-1": 886, "symmetry": "B2u", "relative_intensity": null, "raman_active": false, "kinetic_energy": "O 100%", "motion": "stretches V–O symmetrically"}, {"frequency_cm-1": 898, "symmetry": "A1g", "relative_intensity": null, "raman_active": true, "kinetic_energy": "O 100%", "motion": "stretches V–O symmetrically"}]}, "measured": ["The measured highest Raman-active phonon that isn't an LO mode is 871 cm⁻¹, by Raman spectroscopy (quoted by Errandonea and Garg, arXiv:1805.12418, 2018).", "A measured frequency includes anharmonicity, which a harmonic one leaves out, and a mode that the measurement doesn't see can lie higher."], "ground_state": {"method": "r²SCAN", "program": "our DFT code", "energy_above_hull_meV_per_atom": 0, "magnetic_order_without_4f_moments": "none"}, "notes_on_the_results": {"notes": ["The Born charges, as means over directions and each element's atoms, are 4.48 for Nd, 3.80 for V and −2.07 for O. A line's dipole needn't follow from the mean Born charges, since their principal values run from 3.32 to 4.78 for V and from −3.93 to −0.77 for O.", "The remaining notes are on the crystal's structure and ground state.", "An estimate puts this formula's other structure higher. It rests on a stored DFT result in our DFT code's r²SCAN+rVV10, shifted by a fit to the scale of our DFT code's r²SCAN. Only the shift depends on a structure that a learned potential relaxed."]}, "run_times": {"this_property": ["Our DFT code, r²SCAN DFPT Γ-point phonons, permittivity and Born charges with their ground state (12 atoms, 45 k-points): 43 s on 16 vCPUs (AMD EPYC)."]}}